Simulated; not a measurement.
{"title": "On NiCl₂(10-14) with one added NiCl₂ unit, one Ni atom takes 1 acac in exchange for the surface's halide", "sort": "ligand exchange", "process": "A model of a step in thermal atomic layer etching. Materials and reagents are varied systematically, so this pair needn't be a known or workable etch.", "surface": "NiCl₂(10-14) with one added NiCl₂ unit. The reacting atom is the added Ni. As prepared it has 4 Cl as neighbours, of which 1 Cl is terminal. But the starting surface here is a rebuilt form that a search found, 0.07 eV below the prepared one in r²SCAN+rVV10, in which the Ni atom has moved 2.9 Å and has 4 Cl as neighbours.", "notation": "Each energy is that of its equation's right side less the left, so it's negative where energy is released. What isn't in square brackets is a gas. acac is acetylacetonate.", "series": [{"series": "On chlorides, heavier halides and chlorinated surfaces, a metal atom takes 1 acac in exchange for the surface's halide", "what_changes": "the surface", "here": "NiCl₂(10-14) with one added NiCl₂ unit"}, {"series": "On NiCl₂(10-14) with one added NiCl₂ unit, one Ni atom takes 1 of an anionic ligand in exchange for the surface's halide", "what_changes": "the ligand", "here": "acac"}, {"series": "On NiCl₂(10-14) with one added NiCl₂ unit, one Ni atom takes one acac after another", "what_changes": "their number", "here": 1}], "method": {"slab": "The slab was cut from the crystal, at r²SCAN+rVV10's lattice, as a stoichiometric and nonpolar one whose ending the learned potential PET-MAD chose. Both its sides were relaxed in r²SCAN+rVV10 before its lowest atoms were held. One formula unit was then put on top, in the lowest place that the potential found, as a model of a rough surface. Its ions start in high spin, all parallel. The searches for lower electronic states keep that order, and no Hubbard U is used. For this record DFT relaxed all but the 18 held atoms of the slab's 75 (Ni₂₅Cl₅₀), in a periodic cell of 12.48 by 12.48 Å at 112° (1.44 nm²) that is 30 Å high.", "dft": "Plane-wave PAW DFT in our DFT code, with a cutoff of 570 eV (around which the plane waves fade out), the Γ point alone, Gaussian smearing of 0.02 eV and a dipole correction. Each gas is one molecule in a box, at the same cutoff. Structures were converged on r²SCAN+rVV10's own forces, to 0.03 eV/Å unless a doubt says otherwise, by our optimiser, in which a learned potential only chooses the next point. Each energy is then a single point with a search for lower electronic states, magnetic ones included. The values in HSE06-D3(BJ), rev-vdW-DF2, RPBE and ωB97M-V are such single points on r²SCAN+rVV10's structures, and not those methods' own minima or saddles. RPBE has no dispersion term, so can put a state that dispersion binds, as it does a large adsorbed molecule, far too high.", "search": "Each changed surface was searched with the potential PET-MAD-S 1.6, learned from r²SCAN without spin, with D3(BJ) added, in 144 to 480 relaxations from random starts, short hot dynamics, ligands placed anew and hops of anions. That potential was shown Mg in place of Ni, and Zn for the reacting atom. The lowest forms were then annealed and ranked again by a second learned potential, for further starts. Only forms in which every ligand is whole and bonded to the reacting atom, and no other metal atom has moved by over 1.6 Å, were counted. Those counts include a deeper search, from new starts and with more moves of anions, for the surface without its Ni atom and 2 Cl. The vacancy was also searched without the limit on moves, which gained 0.1 eV at most. More starts were then made from these states' forms and their relatives' (with other ligands, or more or fewer, on this slab or a like one), and most were first relaxed and ranked with a second learned potential. Such a start led DFT to the given form of [the starting surface]. This record's counts and times leave out that ranking, and the starts that weren't kept. Molecules' shapes and spins were searched with the learned potential OrbMol-v2. DFT relaxed the lowest one or few of each, and its own lowest is given. A lower form may exist.", "crystal": "The bulk crystal is NiCl₂ in the space group R-3m, relaxed in r²SCAN+rVV10, with a 7×7×7 mesh of k-points. It starts as a ferromagnet, and its largest moment in μB ends at 1.7 in HSE06-D3(BJ), 1.5 in RPBE, 1.4 in rev-vdW-DF2, 1.6 in r²SCAN+rVV10 and 1.7 in ωB97M-V."}, "known_errors": ["This sort missed our check against the temperatures at which chlorosilanes and TiCl₄ begin to etch fluoride powders, which tests only an order. Over 17 cases, the energy of an atom's whole removal from one flat face in r²SCAN+rVV10 put 28 of 38 like pairs (74%) in the measured order, where the mark was 75% and chance gives 50%. Those cases rest on seven slabs, and no other ligand or sort of surface was tested.", "A search with twice the effort and another seed led DFT to a form of one of the changed surfaces over 0.1 eV lower in 11 of 46 repeated cases (by up to 1.33 eV). Those repeats were made without any deeper search. On halides, slabs with 1.5 to 2.1 times the atoms changed 12 cases' energies by 0.076 eV on average (2.1% of their mean size), and by at most 0.22. VASP, on the same structures and where it found the same total moments, changed 26 cases' energies by 0.035 eV on average (1.3% of their mean size), and by at most 0.18. A finer k-mesh changed 24 cases' energies by 0.007 eV on average (0.2% of their mean size), and by at most 0.08.", "With two or more ligands on the atom, one search alone can miss a far lower form. ", "Molecules and crystals passed our check of the changes between like cases, against measured or tabulated enthalpies, which include the vibrations that these energies lack. r²SCAN+rVV10's mean errors, with their shares of the enthalpies' mean size, were 0.17 eV (5%) for 19 sublimations of halides, 0.10 eV (9%) for 13 gaseous dimers and adducts, 0.31 eV (33%) for 9 gas reactions that each exchange two to four F for Cl (half of it from InF₃ alone) and 0.33 eV (35%) for 4 reactions that form gaseous acetylacetonates. In the first two groups its values mostly lie above the enthalpies. On r²SCAN+rVV10's structures the four shares were 4, 8, 50 and 52% in HSE06-D3(BJ); 11, 10, 39 and 46% in rev-vdW-DF2; 43, 42, 41 and 53% in RPBE; 4, 5, 35 and 24% in ωB97M-V.", "Energies are electronic ones, extrapolated to no smearing, with no zero-point, thermal or entropy terms and no spin–orbit coupling. They hold for this slab and coverage, and the slab's size wasn't varied for this case.", "These are differences between minima. No barrier was calculated, nor any decomposition of the ligands, and each gas is the one written molecule, though some would condense or form larger ones."], "values": [{"quantity": "energy to take up the last ligand from its acid", "definition": "[the starting surface] + Hacac → [the surface with 1 acac on its Ni atom and 1 Cl fewer] + HCl", "eV": {"r²SCAN+rVV10": -0.73, "HSE06-D3(BJ)": -0.68, "rev-vdW-DF2": -0.59, "ωB97M-V": -0.81}}, {"quantity": "energy for the atom to leave with its ligands", "definition": "[the surface with 1 acac on its Ni atom and 1 Cl fewer] → [the surface without its Ni atom and 2 Cl] + NiCl(acac)", "eV": {"r²SCAN+rVV10": 1.95, "HSE06-D3(BJ)": 1.85, "rev-vdW-DF2": 1.48, "RPBE": 0.28, "ωB97M-V": 1.96}, "agreement": "The 4 methods with dispersion agree on the sign, and span 0.48 eV, or 25% of r²SCAN+rVV10's value. RPBE, without dispersion, has the same sign as r²SCAN+rVV10."}, {"quantity": "energy for the atom to leave as its plain halide", "definition": "[the starting surface] → [the surface without its Ni atom and 2 Cl] + NiCl₂", "eV": {"r²SCAN+rVV10": 1.54, "HSE06-D3(BJ)": 1.44, "rev-vdW-DF2": 1.03, "ωB97M-V": 1.49}}, {"quantity": "energy of the whole removal from this site", "definition": "[the starting surface] + Hacac → [the surface without its Ni atom and 2 Cl] + NiCl(acac) + HCl", "eV": {"r²SCAN+rVV10": 1.22, "HSE06-D3(BJ)": 1.17, "rev-vdW-DF2": 0.89, "ωB97M-V": 1.15}}, {"quantity": "energy of the whole removal from the bulk crystal", "definition": "[one Ni atom's share of the bulk crystal] + Hacac → NiCl(acac) + HCl", "eV": {"r²SCAN+rVV10": 2.29, "HSE06-D3(BJ)": 2.29, "rev-vdW-DF2": 1.89, "RPBE": 0.88, "ωB97M-V": 2.28}, "agreement": "The 4 methods with dispersion agree on the sign, and span 0.40 eV, or 17% of r²SCAN+rVV10's value. RPBE, without dispersion, has the same sign as r²SCAN+rVV10."}], "notes": ["With 1 acac, the Ni atom has moved 3.9 Å from its place in the rebuilt surface.", "In rev-vdW-DF2 a slab has next to no gap where r²SCAN+rVV10 gives it one, so those values are less sure.", "HSE06-D3(BJ)'s values are less sure, since the program warned of the surface with 1 acac on its Ni atom and 1 Cl fewer (dispersion reference change).", "RPBE's values are less sure, since the program warned of the starting surface (lower energy magnetic state)."], "states": {"about": "All of these are r²SCAN+rVV10's, unless a key names another method. An atom's number is its place in the cell, and a bonded neighbour is any atom within about 1.3 times the sum of the covalent radii. Atoms' moments are Hirshfeld's. A slab's gap and edges are those of the whole thin slab at its k-points, surface states and underside included, so they aren't the material's own. Where a molecule has no bound empty level, its LUMO is a state of its box. The dipole is the whole cell's, and is positive where its positive end is on top. Numbers differ from state to state. Positions are those of the reacting atom, its ligands and their bonded neighbours, or of the atoms around a vacancy, with the vacuum along +z.", "each": [{"state": "the starting surface", "formula": "Ni₂₅Cl₅₀", "other_starts_relaxed_by_dft_lie_higher_by_eV": [0.07], "bonded_neighbours_Å": {"Ni73": "Cl74 2.17, Cl75 2.17, Cl66 2.31, Cl57 2.39"}, "bonds_that_tie_it_to_the_surface_Å": {"Ni73": [2.17, 2.17, 2.31, 2.39]}, "bader_charges_e": {"Ni73": 1.08}, "moments_muB": {"cell": 50.0, "Ni73": 1.66, "sizes on the other Ni": "1.59 to 1.62"}, "gap_eV": {"r²SCAN+rVV10": 1.29, "HSE06-D3(BJ)": 3.14}, "band_edges_from_the_vacuum_eV": {"r²SCAN+rVV10": {"highest_filled": -6.88, "lowest_empty": -5.59}, "HSE06-D3(BJ)": {"highest_filled": -7.68, "lowest_empty": -4.53}}, "dipole_e_Å": -0.1, "positions_Å": "Cl57 4.58 16.04 13.82; Cl66 2.78 13.38 14.08; Ni73 3.72 14.78 15.66; Cl74 5.49 13.60 16.13; Cl75 1.97 15.98 16.12"}, {"state": "the surface with 1 acac on its Ni atom and 1 Cl fewer", "formula": "Ni₂₅C₅H₇O₂Cl₄₉", "other_starts_relaxed_by_dft_lie_higher_by_eV": [0.0, 0.05, 0.15], "bonded_neighbours_Å": {"Ni73": "O75 1.88, O81 1.94, Cl74 2.24, Cl61 2.26"}, "bonds_that_tie_it_to_the_surface_Å": {"Ni73": [2.24, 2.26]}, "ligands'_bonds_to_metal_atoms_Å": ["acac: O75–Ni73 1.88, O81–Ni24 2.10, O81–Ni73 1.94"], "rise_from_its_starting_place_Å": 0.3, "bader_charges_e": {"Ni73": 1.2, "O75": -1.19, "O81": -1.21, "sum over the ligands": -0.56}, "moments_muB": {"cell": 50.0, "Ni73": 1.64, "sizes on the other Ni": "1.59 to 1.62"}, "gap_eV": {"r²SCAN+rVV10": 1.68, "HSE06-D3(BJ)": 3.56}, "band_edges_from_the_vacuum_eV": {"r²SCAN+rVV10": {"highest_filled": -5.67, "lowest_empty": -3.99}, "HSE06-D3(BJ)": {"highest_filled": -6.51, "lowest_empty": -2.94}}, "dipole_e_Å": 0.86, "positions_Å": "Ni24 7.98 11.74 13.70; Cl61 5.57 11.28 13.74; Ni73 5.87 11.52 15.96; Cl74 5.05 13.61 16.06; O75 5.93 11.00 17.76; C76 6.87 11.39 18.53; C77 6.68 11.06 19.98; C78 8.01 12.09 18.12; C79 8.42 12.32 16.81; C80 9.68 13.08 16.55; O81 7.76 11.89 15.78; H82 6.50 9.99 20.09; H83 5.79 11.57 20.35; H84 7.54 11.35 20.59; H85 8.67 12.45 18.90; H86 10.47 12.40 16.21; H87 10.03 13.58 17.46; H88 9.53 13.81 15.76"}, {"state": "Hacac", "formula": "C₅H₈O₂", "bonded_neighbours_Å": {"H1": "O8 1.03"}, "bader_charges_e": {"H1": 0.65, "O8": -1.2}}, {"state": "HCl", "formula": "HCl", "bonded_neighbours_Å": {"H1": "Cl2 1.28"}, "bader_charges_e": {"H1": 0.29, "Cl2": -0.29}}, {"state": "the surface without its Ni atom and 2 Cl", "formula": "Ni₂₄Cl₄₈", "other_starts_relaxed_by_dft_lie_higher_by_eV": [0.0], "bonded_neighbours_Å": {"Cl57": "Ni16 2.41, Ni22 2.41, Ni23 2.41", "Cl65": "Ni22 2.30, Ni23 2.30", "Ni22": "Cl64 2.30, Cl65 2.30, Cl46 2.32, Cl55 2.41, Cl57 2.41", "Ni23": "Cl60 2.30, Cl65 2.30, Cl48 2.32, Cl72 2.41, Cl57 2.41", "Cl72": "Ni19 2.41, Ni23 2.41, Ni24 2.41", "Ni24": "Cl60 2.30, Cl61 2.30, Cl58 2.32, Cl72 2.41, Cl59 2.41", "Ni19": "Cl53 2.38, Cl50 2.39, Cl51 2.39, Cl58 2.39, Cl48 2.39, Cl72 2.41"}, "moments_muB": {"cell": 48.0, "sizes on the other Ni": "1.59 to 1.62"}, "gap_eV": {"r²SCAN+rVV10": 1.77, "HSE06-D3(BJ)": 3.66}, "dipole_e_Å": -0.01, "positions_Å": "Ni19 12.09 2.51 11.15; Ni22 6.80 3.92 13.48; Ni23 9.66 1.99 13.48; Ni24 12.52 0.06 13.48; Cl57 9.17 4.35 13.55; Cl65 7.41 1.73 13.86; Cl72 12.03 2.42 13.55"}, {"state": "NiCl(acac)", "formula": "NiC₅H₇O₂Cl", "other_starts_relaxed_by_dft_lie_higher_by_eV": [0.26], "bonded_neighbours_Å": {"Ni1": "O3 1.87, O9 1.87, Cl2 2.08"}, "bader_charges_e": {"Ni1": 1.15, "Cl2": -0.58, "O3": -1.19, "O9": -1.19}, "moments_muB": {"molecule": 2.0, "Ni1": 1.59, "Cl2": 0.17}, "homo_lumo_gap_eV": {"r²SCAN+rVV10": 1.8, "HSE06-D3(BJ)": 3.87}, "positions_Å": "Ni1 10.23 10.92 8.49; Cl2 10.61 12.79 9.32; O3 10.93 9.25 8.97; C4 10.27 8.16 8.98; C5 11.02 6.97 9.49; C6 8.94 8.03 8.55; C7 8.20 9.06 7.98; C8 6.82 8.79 7.45; O9 8.60 10.27 7.83; H10 10.41 6.06 9.47; H11 11.36 7.17 10.51; H12 11.91 6.82 8.88; H13 8.49 7.05 8.61; H14 6.53 7.75 7.57; H15 6.78 9.07 6.40; H16 6.11 9.44 7.97"}, {"state": "NiCl₂", "formula": "NiCl₂", "bonded_neighbours_Å": {"Ni1": "Cl3 2.04, Cl2 2.04"}, "bader_charges_e": {"Ni1": 0.99, "Cl3": -0.49}, "moments_muB": {"molecule": 2.0, "Ni1": 1.55, "Cl2": 0.22, "Cl3": 0.22}}]}, "run_times": ["r²SCAN+rVV10 relaxation in our DFT code, with the learned potential PET-MAD choosing the steps, 9 runs (72 to 88 atoms): 136 to 673 s each on 16 vCPUs (AMD EPYC, Intel Xeon, Intel Xeon 6975P-C).", "r²SCAN+rVV10 single point in our DFT code, with a search for lower electronic states, 9 runs (72 to 88 atoms): 109 to 458 s each on 16 vCPUs (AMD EPYC, AMD EPYC 9755).", "search for low forms with the learned potential PET-MAD and D3(BJ), 5 runs (72 to 88 atoms): 688 to 1,431 s each on 16 vCPUs (AMD EPYC, Intel Xeon).", "search for low forms with the learned potential PET-MAD and D3(BJ) (75 atoms): 799 s on 32 vCPUs (AMD EPYC).", "rev-vdW-DF2 single point in our DFT code, with a search for lower electronic states, 3 runs (72 to 88 atoms): 93 to 314 s each on 16 vCPUs (AMD EPYC, AMD EPYC 9755).", "RPBE single point in our DFT code, with a search for lower electronic states, 3 runs (72 to 88 atoms): 63 to 120 s each on 16 vCPUs (AMD EPYC, AMD EPYC 9755, Intel Xeon).", "HSE06-D3(BJ) single point in our DFT code, with a search for lower electronic states (75 atoms): 23 s on one H100.", "ωB97M-V single point in our DFT code, with a search for lower electronic states (75 atoms): 65 s on one H100.", "anneals by molecular dynamics, and relaxations with a learned potential, and not DFT, 3 runs (72 to 88 atoms): 84 to 128 s each on one shared H100.", "HSE06-D3(BJ) single point in our DFT code, with a search for lower electronic states, 2 runs (72 to 88 atoms): 20 to 28 s each on one H200.", "ωB97M-V single point in our DFT code, with a search for lower electronic states, 2 runs (72 to 88 atoms): 67 to 72 s each on one H200.", "search for a molecule's low forms with the learned potential OrbMol-v2, 4 runs (2 to 16 atoms): 9 to 275 s each on 8 vCPUs (AMD EPYC).", "r²SCAN+rVV10 relaxation of a molecule in our DFT code, with the learned potential OrbMol-v2 choosing the steps, 5 runs (2 to 16 atoms): 13 to 259 s each on 16 vCPUs (AMD EPYC).", "r²SCAN+rVV10 single point of a molecule in our DFT code, with a search for lower electronic states, 3 runs (2 to 15 atoms): 37 to 88 s each on 8 vCPUs (AMD EPYC).", "rev-vdW-DF2 single point of a molecule in our DFT code, with a search for lower electronic states, 3 runs (2 to 15 atoms): 21 to 54 s each on 8 vCPUs (AMD EPYC).", "RPBE single point of a molecule in our DFT code, with a search for lower electronic states, 3 runs (2 to 15 atoms): 9 to 25 s each on 8 vCPUs (AMD EPYC).", "HSE06-D3(BJ) single point of a molecule in our DFT code, with a search for lower electronic states, 3 runs (3 to 16 atoms): 13 to 19 s each on one H200.", "ωB97M-V single point of a molecule in our DFT code, with a search for lower electronic states, 2 runs (3 to 15 atoms): 21 to 22 s each on one H200.", "HSE06-D3(BJ) single point of a molecule in our DFT code, with a search for lower electronic states (2 atoms): 17 s on 8 vCPUs (AMD EPYC).", "ωB97M-V single point of a molecule in our DFT code, with a search for lower electronic states (2 atoms): 60 s on 8 vCPUs (AMD EPYC).", "r²SCAN+rVV10 single point of a molecule in our DFT code, with a search for lower electronic states, 2 runs (16 atoms): 108 to 196 s each on 16 vCPUs (AMD EPYC).", "rev-vdW-DF2 single point of a molecule in our DFT code, with a search for lower electronic states (16 atoms): 95 s on 16 vCPUs (AMD EPYC).", "RPBE single point of a molecule in our DFT code, with a search for lower electronic states (16 atoms): 41 s on 16 vCPUs (AMD EPYC).", "ωB97M-V single point of a molecule in our DFT code, with a search for lower electronic states (16 atoms): 42 s on one H100.", "r²SCAN+rVV10 single point of the bulk crystal in our DFT code, with a search for lower electronic states (3 atoms): 4 s on 16 vCPUs (AMD EPYC).", "rev-vdW-DF2 single point of the bulk crystal in our DFT code, with a search for lower electronic states (3 atoms): 5 s on 16 vCPUs (AMD EPYC).", "RPBE single point of the bulk crystal in our DFT code, with a search for lower electronic states (3 atoms): 4 s on 16 vCPUs (AMD EPYC).", "HSE06-D3(BJ) single point of the bulk crystal in our DFT code, with a search for lower electronic states (3 atoms): 46 s on 16 vCPUs (AMD EPYC).", "ωB97M-V single point of the bulk crystal in our DFT code, with a search for lower electronic states (3 atoms): 14 s on one H200."]}